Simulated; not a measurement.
{"material": "amorphous Si₈₆Zn₁₄ oxide", "nominal_atomic_percent": {"O": 65.03, "Si": 30.07, "Zn": 4.9}, "how_its_cells_were_made": "The learned potential PET-MAD-S 1.6 cooled 6 melts of about 100 atoms (starting temperature 4200 to 4500 K) at 93 to 99 K/ps, with its pressure corrected to DFT's, to 45% of their starting temperature, and then to 300 K in a few ps. VASP, in r²SCAN+rVV10 without spin, then relaxed each glass's atoms and volume at 0 K. Springs kept the hot anions from pairing. So fast a quench leaves more disorder than a real glass has, and the composition may really crystallise or unmix.", "cell": "Number 4 of 6. One cell's values scatter about the glass's.", "atoms_in_the_cell": {"O": 65, "Si": 30, "Zn": 5}, "structure": {"method": "A learned potential's quench, last relaxed in r²SCAN+rVV10 by our DFT code.", "cubic_cell_side_angstrom": 11.332, "positions_angstrom": {"O": [[9.69, 10.51, 2.17], [9.79, 5.61, 0.18], [5.97, 4.4, 3.19], [4.96, 11.1, 9.85], [11.07, 2.12, 3.53], [2.3, 10.98, 10.05], [7.5, 10.17, 0.78], [2.09, 10.97, 7.43], [8.42, 6.27, 9.27], [1.64, 3.76, 4.09], [5.28, 8.46, 2.38], [5.71, 6.64, 9.36], [8.59, 2.52, 3.79], [6.87, 4.78, 10.81], [6.23, 2.31, 11.24], [2.29, 7.54, 5.82], [4.07, 6.69, 7.46], [8.27, 2.94, 9.5], [3.24, 4.3, 0.21], [6.34, 11.02, 7.51], [7.64, 9.1, 3.23], [10.87, 8.19, 1.65], [2.05, 1.87, 2.44], [7.2, 9.66, 9.54], [11.27, 3.34, 0.29], [7.92, 0.39, 5.41], [6.69, 7.52, 7.11], [7.82, 5.02, 4.91], [6.07, 6.98, 4.41], [0.97, 10.32, 2.49], [8.63, 3.24, 0.7], [3.46, 11.03, 2.98], [2.01, 6.56, 10.49], [3.85, 9.49, 0.34], [11.22, 10.64, 8.8], [8.75, 8.09, 11.04], [2.63, 8.4, 3.28], [10.64, 9.2, 4.18], [8.99, 4.07, 7.16], [1.59, 5.55, 1.54], [4.57, 2.25, 2.44], [1.38, 6.38, 8.01], [9.6, 6.49, 6.22], [7.4, 6.53, 2.52], [10.87, 7.21, 9.71], [7.24, 2.1, 7.24], [6.11, 8.12, 0.02], [0.63, 6.69, 4.09], [4.88, 8.98, 8.4], [1.71, 1.34, 5.19], [9.91, 8.99, 7.11], [10.29, 4.2, 4.98], [1.99, 10.17, 4.98], [3.95, 6.84, 0.83], [2.54, 4.91, 6.3], [3.64, 0.81, 0.56], [8.95, 0.09, 7.77], [3.17, 5.9, 3.96], [1.65, 8.73, 9.0], [11.12, 11.2, 6.26], [4.1, 3.5, 4.76], [6.69, 4.53, 8.2], [7.42, 0.37, 2.83], [6.17, 2.01, 4.46], [10.11, 4.39, 2.44]], "Si": [[10.26, 10.52, 7.47], [10.86, 9.46, 2.63], [9.99, 4.11, 0.81], [4.75, 8.23, 0.87], [6.6, 7.88, 3.12], [6.91, 5.6, 9.41], [2.87, 4.54, 4.78], [1.48, 10.33, 8.81], [7.62, 0.54, 6.99], [9.99, 3.31, 3.67], [5.37, 7.48, 7.99], [5.84, 10.21, 8.81], [2.72, 5.88, 0.43], [7.59, 1.31, 4.12], [9.49, 6.79, 10.44], [1.38, 11.26, 5.99], [3.47, 1.06, 2.14], [2.59, 6.41, 6.94], [2.25, 9.97, 3.4], [1.11, 7.25, 9.34], [2.17, 7.17, 4.24], [9.17, 4.99, 5.84], [3.7, 10.87, 10.84], [7.42, 9.01, 11.01], [6.84, 5.64, 3.8], [1.29, 2.2, 3.9], [7.49, 3.24, 10.91], [8.1, 10.35, 2.27], [5.23, 3.05, 3.72], [7.81, 3.38, 8.0]], "Zn": [[10.67, 7.77, 5.3], [0.09, 6.54, 2.23], [1.56, 3.56, 1.14], [8.49, 7.77, 7.29], [4.76, 3.3, 0.21]]}}, "density": {"method": "The volume that VASP's r²SCAN+rVV10 gave after the learned potential's quench.", "known_error": "It was 4% from the measured density (root mean square) in 45 oxide glasses and dense films.", "g_per_cm3": 2.52}, "thermal_conductivity": {"method": "Calculated by the harmonic theory of Allen and Feldman, in r²SCAN+rVV10 without spin, by our plane-wave PAW DFT code. That relaxed the cell's atoms again at its volume, to 0.003 eV/Å, and found its force constants by perturbation theory, at 500 eV and Γ. They were interpolated to 4×4×4 wavevectors, with the long-ranged forces of the Born charges. A mode's diffusivity sums its couplings to the others by the heat flux, and we gave that sum's delta function a Gaussian's standard deviation of 1.5 meV, which is four spacings of the lower half of the modes. The modes have Bose–Einstein statistics, and the structure is frozen at every temperature. Anharmonicity, the long free paths of sound waves, any electrons' heat and a film's interfaces are left out.", "known_error": "It usually reads low, and it failed its check on films. For about 55 bulk oxide glasses at room temperature, it gave a median 0.8 of the measured value, and 0.65 to 1.1 for eight in ten. About a quarter of those were measured as diffusivities, which we multiplied by our own heat capacities. For 19 oxide and nitride films the median was 0.8 too, but that range was 0.5 to 1.6, and it predicted the changes between one laboratory's films no better than assuming none. In–Zn and In–Ga–Zn oxides read 0.45 to 0.75, and no oxide of Hf or Zr could be checked. Other temperatures are nearly unchecked, and the cold values can be much lower still, as Si₃N₄'s was at 100 K.", "cautions": ["Some of these results are doubtful; see the notes after them."], "at_300_k_w_per_m_k": 0.841, "along_x_y_and_z_at_300_k_w_per_m_k": [0.836, 0.875, 0.812], "by_temperature_w_per_m_k": {"100 K": 0.434, "150 K": 0.592, "200 K": 0.702, "250 K": 0.782, "300 K": 0.841, "400 K": 0.922, "500 K": 0.973, "600 K": 1.01}, "notes_on_the_results": {"cautions": ["In this cell, some interpolated modes away from Γ are imaginary, and are left out."]}}, "dielectric_response": {"method": "Perturbation theory in r²SCAN+rVV10 by our DFT code, on a shifted 2×2×2 mesh, with the ions' part from the harmonic modes at Γ. One soft mode can dominate that part in a cell.", "known_error": "These weren't themselves checked against measurements. In 356 oxide cells both constants were a median 2% above those of a method in VASP, whose static constant erred by about 25% against measured oxides. That one was 1.6 to 1.8 times too high for five of nine films with much La or Zr, and only 0.4 to 0.6 of the four highest measured constants, those of Nb₂O₅, SrTa₂O₆, LaLuO₃ and a bismuth borate.", "electronic_dielectric_constant": 2.27, "static_dielectric_constant": 5.12, "mean_born_charges_e": {"O": -1.61, "Si": 3.18, "Zn": 1.9}}, "run_times": ["r²SCAN+rVV10 relaxation, perturbation theory with a field and Allen–Feldman sums in our DFT code (100 atoms): 466 s on 16 vCPUs (AMD EPYC)."]}